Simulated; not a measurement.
{"formula": "Y2NBrCl2", "space_group": "C2/m", "property": "band gap", "method": {"name": "HSE06, without phonons or spin–orbit coupling, but for the values that name the coupling", "program": "dft", "known_error": "In our tests on 150 semiconductors to which it gave 1 to 4 eV, HSE06 missed the measured gap by 0.3 eV on average, and was up to about 1 eV too narrow in ionic ones."}, "notes": ["Coordinates of k are in the reciprocal axes of the conventional cell."], "caution": "The crystal's structure or ground state is in some doubt; see the notes after the results.", "structure": {"cell": {"a": 16.51, "b": 3.815, "c": 11.035, "beta": 123.2}, "sites": [["Y", "4i", 0.0837, 0, 0.4587], ["Y", "4i", 0.3611, 0, 0.2085], ["N", "4i", 0.0776, 0, 0.6556], ["Br", "4i", 0.2633, 0, 0.3697], ["Cl", "4i", 0.164, 0, 0.0027], ["Cl", "4i", 0.456, 0, 0.7437]], "relaxed_in": "r²SCAN+rVV10", "starting_structure": "a calculated one from the Open Quantum Materials Database"}, "values": {"band_gap_eV": 2.99, "gap_type": "indirect", "valence_top_at": "zone-boundary point k = (0.5, 0.5, 0)", "conduction_bottom_at": "zone-boundary point k = (1, 0, 0)", "least_direct_gap_eV": 3.42, "least_direct_gap_at": "Γ", "band_gap_with_spin_orbit_eV": 2.99}, "ground_state": {"method": "r²SCAN+rVV10", "program": "dft", "energy_above_hull_meV_per_atom": 21, "band_gap_eV": 2.25, "magnetic_order": "none"}, "notes_on_the_results": {"notes": ["Spin–orbit coupling doesn't change the gap in r²SCAN on this structure, and so is taken not to change HSE06's.", "The remaining notes are on the crystal's structure and ground state.", "The crystal's strongest bonds, judged by their lengths, formed layers before its relaxation, and now form a three-dimensional network."]}, "run_times": {"this_property": ["HSE06 single point with band energies (12 atoms, 36 k-points, bands at 3 k-points): 18 s on 16 vCPUs (Intel Xeon).", "r²SCAN single point, 2 runs (12 atoms): 7 s (36 k-points) and 13 s (144 k-points) on 4 vCPUs.", "r²SCAN single point with band energies (12 atoms, 36 k-points, bands at 60 k-points): 4 s on 16 vCPUs (AMD EPYC).", "r²SCAN single point with band energies (12 atoms, 36 k-points, bands at 17 k-points): 9 s on 4 vCPUs (AMD EPYC).", "r²SCAN+SOC single point with band energies (12 atoms, 36 k-points, with a search for the band edges over many further k-points): 18 s on 16 vCPUs (Intel Xeon).", "Together these used 13 vCPU-minutes.", "Of these, the runs added for a study of the band edges with spin–orbit coupling (methods run: r²SCAN, r²SCAN+SOC) used 7.8 vCPU-minutes.", "A calculation may also rest on runs that weren't added for it."]}}